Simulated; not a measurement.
{"property": "hyperfine couplings of a paramagnetic defect, as ESR and ENDOR would see them", "host": "α-quartz SiO₂", "formula": "SiO2", "defect": "Al on a site of Si next to an interstitial Li", "symbol": "Al_Si–Li_i", "charge": -1, "spin_S": "1/2", "method": "Every coupling is calculated by DFT, and not measured, in the plane-wave PAW program VASP 6.6.1 (a patched build), with the tensors as in Szász, Hornos, Marsman and Gali (Phys. Rev. B 88, 075202). Each is under its method's name: the screened hybrid HSE06; DD-PBE0, an unscreened hybrid with a share of 1/ε∞ = 0.417 of exact exchange (with ε∞ from r²SCAN in our DFT code); the meta-GGA r²SCAN; or the GGA PBEsol. With less exact exchange a trapped carrier tends to spread further. The cell has 144 sites, on r²SCAN's lattice from our DFT code, with the Γ point alone, a cutoff of 435 eV and the PAW files Al_GW, Li_sv_GW, O and Si_GW. The starting structure and the spin came from an earlier search over sites, shapes and spins, in r²SCAN and HSE06 in our DFT code. HSE06 relaxed it at that spin, aiming at forces under 0.05 eV/Å. Each method was then made self-consistent at that one structure and spin, from HSE06's orbitals. The contact term includes VASP's perturbative term for the core's polarisation at O, which VASP finds with a GGA's potential in every method. It leaves out the frozen core's polarisation at Al and Si. The calculation is scalar-relativistic, with no spin–orbit coupling, and so has no g shift and no orbital term. It has no vibrations either. Nuclear spins, moments and abundances are from EasySpin's table, after Stone (IAEA INDC(NDS)-0658 and 0650).", "lab_check": "For nuclei other than transition-metal guests' own, the method passed its check against 73 measured couplings of 45 centres: HSE06's median error in a coupling's size was 7%, with 65 within 30%. DD-PBE0's was 7%, r²SCAN's 10% and PBEsol's 19%. HSE06's median error in 16 measured quadrupole couplings' sizes was 8%, and 58 of 71 centres had the point group of their source's model. Signs weren't checked, and many of the measured values were read from abstracts or from others' tables. Another 8 measured centres have no finished calculation.", "known_error": "In tests in HSE06 on a few centres, the largest coupling of the atom with the most spin changed by up to 7% in a cell twice as large (5 centres, in SiC, AlN, Si₃N₄ and HfO₂), by up to 3% with a higher cutoff and finer grids (9 centres), and by under 1% when relaxed further (10). In the first two of those tests, weaker couplings changed by up to 11% and 6%. All of those were at the Γ point. For five more centres in smaller cells of InGaZnO₄, In₂O₃ and ZnO, three of them at a mean-value point, the higher cutoff and finer grids changed none by over 4%. In narrower gaps the spin reaches further, and the errors are larger: for Se⁺ in Si, in PBEsol, 512 sites on a mesh changed the nearest Si's coupling by about 20%, and a weaker one by over a factor of two. Each PAW file was tested on a few small radicals or free ions, against all-electron X2C in PySCF in the same functional, with the coupling's operator by our own code. Each isotope below has VASP's error in a for the worst test with s-like spin, and for the worst with pure p or d spin, whose a comes from polarisation alone, where there was such a test. Those errors are percentages of the all-electron HSE06 value, and a positive one lies on the side away from zero. With p or d spin, much of r²SCAN's and PBEsol's difference from HSE06 in a is this error in the core's treatment, so b and the atoms' spins compare the functionals more fairly. The field gradients weren't tested in that way. Quadrupole couplings of B, Zn, Ga, Ge and In may be somewhat off. Searching 61 defects again, with three times the random moves, found a lower state at 7 of their 183 stable charges (4%).", "definitions": "Couplings are for H = S·A·I, with the state's whole spin S, and include the sign of the isotope's magnetic moment. The isotropic part a is the contact term. The axial part b is half of the dipolar principal value of largest size, so an axial tensor has a + 2b along its axis and a − b across it. At g = 2, 28.0 MHz splits a line by 1 mT. Vzz is the electric field gradient's principal value of largest size, and η is |Vxx − Vyy|/|Vzz|. In the methods other than HSE06, b and Vzz are from the principal values whose axes lie nearest to HSE06's. An atom's spin is the net spin, in electrons, of all the space that is nearer to it than to any other atom, so a vacancy's is shared among its neighbours. The parts by angular momentum are those within its PAW sphere, which misses much of a diffuse orbital and can take in some of a neighbour's. Places are in Å from the defect's middle. They and the axes are in the Cartesian frame of the primitive cell below. A small v is a vacancy.", "notes": ["In the search this charge was never the lowest, at any Fermi level in the gap, so it would be seen only out of equilibrium, as after light or irradiation.", "The quadrupole coupling of Al may be somewhat too small, through its PAW file.", "The quadrupole coupling of Li may be somewhat too large. "], "structure_in_HSE06": {"in_words": "One Al lies on a 4-fold site of Si, with 4 O at 1.70 to 1.76 Å and 1 Li at 2.56 Å. One Li lies between the sites, with 4 O at 1.83 to 1.96 Å, 1 Al at 2.56 Å and 1 Si at 2.62 Å. Those two atoms are 2.56 Å apart.", "atoms_as_element_x_y_z_spin": ["Al -1.27 -0.09 -0.10 0.00", "Li 1.27 0.09 0.10 0.01", "O -2.19 -1.33 -0.82 0.00", "O -2.24 1.13 0.58 0.00", "O -0.07 0.61 -1.17 0.00", "O -0.13 -0.73 1.08 0.00", "O 2.46 -1.10 -0.61 0.18", "O 2.97 1.00 0.50 0.00", "Si 2.98 -2.21 -1.83 0.32"]}, "spin_on_all_atoms_by_element": {"HSE06": {"Al": 0.0, "Li": 0.01, "O": 0.46, "Si": 0.52}, "DD-PBE0": {"Al": 0.0, "Li": 0.01, "O": 0.46, "Si": 0.53}, "r²SCAN": {"Al": 0.0, "Li": 0.01, "O": 0.47, "Si": 0.52}, "PBEsol": {"Al": 0.0, "Li": 0.02, "O": 0.49, "Si": 0.5}}, "isotopes": {"⁷Li": {"I": "3/2", "γ/2π_MHz/T": 16.548, "Q_barn": -0.04, "natural_abundance_percent": 92.41, "tests_on_radicals": {"with s-like spin": {"all_electron_a_in_HSE06_MHz": 385, "VASP's_error_percent": {"HSE06": -5, "r²SCAN": -7, "PBEsol": -4}}}}, "²⁷Al": {"I": "5/2", "γ/2π_MHz/T": 11.103, "Q_barn": 0.1466, "natural_abundance_percent": 100.0, "tests_on_radicals": {"with s-like spin": {"all_electron_a_in_HSE06_MHz": 640, "VASP's_error_percent": {"HSE06": -1, "r²SCAN": -5, "PBEsol": 0}}, "with pure p spin": {"all_electron_a_in_HSE06_MHz": -118, "VASP's_error_percent": {"HSE06": 4, "r²SCAN": 11, "PBEsol": -4}}, "VASP's_error_in_b_in_HSE06_percent": 0}}, "²⁹Si": {"I": "1/2", "γ/2π_MHz/T": -8.465, "natural_abundance_percent": 4.6832, "tests_on_radicals": {"with s-like spin": {"all_electron_a_in_HSE06_MHz": -416, "VASP's_error_percent": {"HSE06": 1, "r²SCAN": -5, "PBEsol": 2}}, "with pure p spin": {"all_electron_a_in_HSE06_MHz": -145, "VASP's_error_percent": {"HSE06": 3, "r²SCAN": -15, "PBEsol": 8}}, "VASP's_error_in_b_in_HSE06_percent": -1}}, "¹⁷O": {"I": "5/2", "γ/2π_MHz/T": -5.774, "Q_barn": -0.0256, "natural_abundance_percent": 0.038, "tests_on_radicals": {"with s-like spin": {"all_electron_a_in_HSE06_MHz": -275, "VASP's_error_percent": {"HSE06": 3, "r²SCAN": 15, "PBEsol": 6}}, "with pure p spin": {"all_electron_a_in_HSE06_MHz": -58.8, "VASP's_error_percent": {"HSE06": 5, "r²SCAN": 69, "PBEsol": 19}}, "VASP's_error_in_b_in_HSE06_percent": 2}}}, "about_the_shells": "No symmetry was imposed on the runs. The approximate point group has those of the crystal's operations that keep the nearby atoms within 0.07 Å (0.2 Å in a flexible network, if its bonds match), and the main spins and their couplings within 15%, in HSE06 or on a mesh if one was run. Spins and tensors are averaged over it, since the supercell and its k-point often have less symmetry than the defect. Where they split like nuclei by more than that, the group found is too low. A shell is the nuclei of one element that lie about as far from the defect's middle and whose principal values match within about 5% of the largest, by symmetry or by chance. Its values are their mean, and its place, neighbours and axis are those of one of them. Only the defect's own atoms, those with the most spin and the most strongly coupled are given, and none that lies nearly as close to the defect's image in the next cell. The values are for one frozen structure, whose spin can be gathered on fewer atoms than ESR finds. A real centre that hops or tunnels between like distortions shows their average, and one on another of the host's sites may differ.", "approximate_point_group": "C1", "shells": [{"nucleus": "⁷Li", "count": 1, "role": "the defect's own", "place_Å": "1.27 0.09 0.10", "from_the_nearest_atom_with_the_most_spin_Å": 3.45, "neighbours": "4 O at 1.83 to 1.96 Å, 1 Al at 2.56 Å and 1 Si at 2.62 Å", "spin_on_each_atom": {"HSE06": 0.015, "DD-PBE0": 0.014, "r²SCAN": 0.015, "PBEsol": 0.016}, "spin_in_its_sphere_in_HSE06": {"s": 0.001, "p": 0.002}, "isotropic_a_MHz": {"HSE06": 11.0, "DD-PBE0": 10.5, "PBEsol": 12.2}, "axial_b_MHz": {"HSE06": 1.59, "DD-PBE0": 1.59, "r²SCAN": 1.58, "PBEsol": 1.52}, "principal_values_in_HSE06_MHz": [14.2, 9.55, 9.35], "axis_of_b_in_HSE06": "-0.63 0.68 0.37", "quadrupole_coupling_eQVzz/h_MHz": {"HSE06": 0.07, "DD-PBE0": 0.07, "r²SCAN": 0.08, "PBEsol": 0.07}}, {"nucleus": "²⁷Al", "count": 1, "role": "the defect's own", "place_Å": "-1.27 -0.09 -0.10", "from_the_nearest_atom_with_the_most_spin_Å": 5.06, "neighbours": "4 O at 1.70 to 1.76 Å and 1 Li at 2.56 Å", "spin_on_each_atom": {"HSE06": 0.0, "DD-PBE0": 0.0, "r²SCAN": 0.0, "PBEsol": 0.0}, "isotropic_a_MHz": {"HSE06": 0.21, "DD-PBE0": 0.1, "r²SCAN": 0.34, "PBEsol": 0.74}, "axial_b_MHz": {"HSE06": 0.17, "DD-PBE0": 0.17, "r²SCAN": 0.17, "PBEsol": 0.16}, "principal_values_in_HSE06_MHz": [0.54, 0.05, 0.02], "axis_of_b_in_HSE06": "0.95 -0.27 -0.12", "quadrupole_coupling_eQVzz/h_MHz": {"HSE06": 7.73, "DD-PBE0": 7.86, "r²SCAN": 7.42, "PBEsol": 7.55}, "η_in_HSE06": 0.94}, {"nucleus": "²⁹Si", "count": 1, "role": "the one with the most spin in HSE06", "place_Å": "2.98 -2.21 -1.83", "neighbours": "4 O at 1.65 to 1.73 Å", "spin_on_each_atom": {"HSE06": 0.316, "DD-PBE0": 0.324, "r²SCAN": 0.309, "PBEsol": 0.291}, "spin_in_its_sphere_in_HSE06": {"s": 0.041, "p": 0.059, "d": 0.027}, "isotropic_a_MHz": {"HSE06": -387, "DD-PBE0": -383, "r²SCAN": -385, "PBEsol": -379}, "axial_b_MHz": {"HSE06": -23.3, "DD-PBE0": -24.2, "r²SCAN": -22.9, "PBEsol": -20.6}, "principal_values_in_HSE06_MHz": [-433, -366, -360], "axis_of_b_in_HSE06": "0.81 0.50 0.30"}, {"nucleus": "¹⁷O", "count": 1, "place_Å": "2.46 -1.10 -0.61", "from_the_nearest_atom_with_the_most_spin_Å": 1.73, "neighbours": "2 Si at 1.66 to 1.73 Å and 1 Li at 1.83 Å", "spin_on_each_atom": {"HSE06": 0.177, "DD-PBE0": 0.179, "r²SCAN": 0.177, "PBEsol": 0.169}, "spin_in_its_sphere_in_HSE06": {"s": 0.017, "p": 0.127}, "isotropic_a_MHz": {"HSE06": -158, "DD-PBE0": -166, "r²SCAN": -163, "PBEsol": -147}, "core's_part_of_a_in_HSE06_MHz": 21.5, "axial_b_MHz": {"HSE06": -29.8, "DD-PBE0": -30.4, "r²SCAN": -30.1, "PBEsol": -27.4}, "principal_values_in_HSE06_MHz": [-218, -129, -127], "axis_of_b_in_HSE06": "0.89 -0.22 -0.41", "quadrupole_coupling_eQVzz/h_MHz": {"HSE06": 3.05, "DD-PBE0": 3.08, "r²SCAN": 2.88, "PBEsol": 2.97}, "η_in_HSE06": 0.96}, {"nucleus": "¹⁷O", "count": 1, "place_Å": "4.22 -2.81 -2.78", "from_the_nearest_atom_with_the_most_spin_Å": 1.67, "neighbours": "2 Si at 1.60 to 1.67 Å", "spin_on_each_atom": {"HSE06": 0.112, "DD-PBE0": 0.113, "r²SCAN": 0.112, "PBEsol": 0.11}, "spin_in_its_sphere_in_HSE06": {"s": 0.011, "p": 0.064}, "isotropic_a_MHz": {"HSE06": -98.2, "DD-PBE0": -100.0, "r²SCAN": -103, "PBEsol": -96.2}, "core's_part_of_a_in_HSE06_MHz": 10.2, "axial_b_MHz": {"HSE06": -14.7, "DD-PBE0": -15.0, "r²SCAN": -15.0, "PBEsol": -13.8}, "principal_values_in_HSE06_MHz": [-128, -84.3, -82.7], "axis_of_b_in_HSE06": "-0.05 0.71 0.70", "quadrupole_coupling_eQVzz/h_MHz": {"HSE06": -4.93, "DD-PBE0": -5.03, "r²SCAN": -4.68, "PBEsol": -4.67}, "η_in_HSE06": 0.44}, {"nucleus": "²⁹Si", "count": 1, "place_Å": "3.84 -0.26 -0.25", "from_the_nearest_atom_with_the_most_spin_Å": 2.65, "neighbours": "4 O at 1.63 to 1.70 Å and 1 Li at 2.62 Å", "spin_on_each_atom": {"HSE06": 0.188, "DD-PBE0": 0.189, "r²SCAN": 0.186, "PBEsol": 0.178}, "spin_in_its_sphere_in_HSE06": {"s": 0.011, "p": 0.028, "d": 0.02}, "isotropic_a_MHz": {"HSE06": -99.3, "DD-PBE0": -86.3, "r²SCAN": -109, "PBEsol": -118}, "axial_b_MHz": {"HSE06": -13.0, "DD-PBE0": -13.1, "r²SCAN": -13.2, "PBEsol": -12.2}, "principal_values_in_HSE06_MHz": [-125, -86.7, -85.8], "axis_of_b_in_HSE06": "-0.40 0.71 0.58"}, {"nucleus": "¹⁷O", "count": 1, "place_Å": "4.76 0.57 -1.31", "from_the_nearest_atom_with_the_most_spin_Å": 3.34, "neighbours": "2 Si at 1.60 to 1.63 Å", "spin_on_each_atom": {"HSE06": 0.064, "DD-PBE0": 0.064, "r²SCAN": 0.064, "PBEsol": 0.064}, "spin_in_its_sphere_in_HSE06": {"s": 0.01, "p": 0.019}, "isotropic_a_MHz": {"HSE06": -98.7, "DD-PBE0": -96.0, "r²SCAN": -105, "PBEsol": -105}, "core's_part_of_a_in_HSE06_MHz": 1.6, "axial_b_MHz": {"HSE06": -4.6, "DD-PBE0": -4.76, "r²SCAN": -4.88, "PBEsol": -4.31}, "principal_values_in_HSE06_MHz": [-108, -94.5, -93.8], "axis_of_b_in_HSE06": "0.31 0.94 0.17", "quadrupole_coupling_eQVzz/h_MHz": {"HSE06": -5.89, "DD-PBE0": -5.98, "r²SCAN": -5.64, "PBEsol": -5.6}, "η_in_HSE06": 0.05}, {"nucleus": "¹⁷O", "count": 1, "place_Å": "4.75 -0.78 1.00", "from_the_nearest_atom_with_the_most_spin_Å": 3.63, "neighbours": "2 Si at 1.60 to 1.63 Å", "spin_on_each_atom": {"HSE06": 0.035, "DD-PBE0": 0.034, "r²SCAN": 0.035, "PBEsol": 0.037}, "spin_in_its_sphere_in_HSE06": {"s": 0.003, "p": 0.016}, "isotropic_a_MHz": {"HSE06": -28.4, "DD-PBE0": -26.8, "r²SCAN": -31.5, "PBEsol": -32.8}, "core's_part_of_a_in_HSE06_MHz": 2.62, "axial_b_MHz": {"HSE06": -4.1, "DD-PBE0": -4.16, "r²SCAN": -4.31, "PBEsol": -3.92}, "principal_values_in_HSE06_MHz": [-36.6, -24.5, -24.2], "axis_of_b_in_HSE06": "0.21 0.40 0.89", "quadrupole_coupling_eQVzz/h_MHz": {"HSE06": -5.35, "DD-PBE0": -5.44, "r²SCAN": -5.07, "PBEsol": -5.07}, "η_in_HSE06": 0.27}], "agreement_between_methods": {"about": "Each is against HSE06. The overlap is 1 − Σ|s − s′|/Σ(|s| + |s′|) over all atoms, and is 1 where their spins are the same. The counts and the mean are over the shells above that have a principal value of 5 MHz or more in HSE06, and the mean is of the changes' sizes, in the principal value whose axis lies nearest to that of HSE06's largest.", "DD-PBE0": {"overlap_of_the_atoms'_spins": 0.99, "shells_with_the_same_sign_of_a": "7 of 7", "same_strongest_shell": true, "mean_change_in_the_largest_principal_value_percent": 4}, "r²SCAN": {"overlap_of_the_atoms'_spins": 0.99, "shells_with_the_same_sign_of_a": "6 of 6", "same_strongest_shell": true, "mean_change_in_the_largest_principal_value_percent": 5}, "PBEsol": {"overlap_of_the_atoms'_spins": 0.95, "shells_with_the_same_sign_of_a": "7 of 7", "same_strongest_shell": true, "mean_change_in_the_largest_principal_value_percent": 7}}, "host_crystal": {"space_group": "P3_221", "primitive_cell_Å": ["4.9192 0.0000 0.0000", "-2.4596 4.2602 0.0000", "0.0000 0.0000 5.4160"], "supercell_matrix": [[-2, 1, 0], [-2, -3, 0], [2, 1, 2]], "nearest_image_Å": 13}, "run_times": ["a rough start in PBEsol or PBEsol+U, an HSE06 relaxation, and the couplings in HSE06 and then in the three other methods, in VASP (145 atoms): 4,733 s on 16 vCPUs (AMD EPYC)."]}